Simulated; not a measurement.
{"title": "A matched pair for the selective deposition of HfO₂: HfCl₄, with Si(nBu)(OH)₃ as the inhibitor, on Cu(111) and on SiO₂", "precursor": "HfCl₄ [hafnium tetrachloride]", "inhibitor": "Si(nBu)(OH)₃ [butyltrihydroxysilane]", "co-reactant": "H₂O [water]", "series": ["Selective deposition: HfCl₄ [hafnium tetrachloride], after each inhibitor, on two surfaces. The first is bare Cu(111), and the second is amorphous SiO₂ with 4.1 OH per nm²"], "method": "Plane-wave PAW DFT, on periodic slabs. Learned potentials quenched any glass and proposed the poses and paths, and r²SCAN+rVV10 refined the lowest, so it gives the structures, bond lengths and charges. The other functionals' energies are single points on those structures, with hybrids only where the slab has a gap. A lower pose or path may exist, and only a few sorts of first reaction were searched. On a layer those were up to three sorts at what is left of the surface, and one attack on the inhibitor.", "known_errors": "Such calculations failed our test of whether they predict a measured selectivity. A kinetic rule, which we fixed beforehand, turned their energies into a call of growth on one surface, on the other, or with no selectivity. It was right for 22 of 50 published cases (44%), where always saying “no selectivity” is right for 25. Of the 25 selective cases it got 6 and had 3 backwards, and it called 9 of the other 25 selective. Where all the functionals agreed it was right for 19 of 38. On 24 further cases it got 11, as does that same guess. This tests the slabs, the energies and that rule together, and says nothing of any one energy's accuracy. The simpler comparisons of rates that are given here weren't tested themselves, and neither they nor the methods' agreement should be read as a forecast of whether or where a film grows. Each surface is one small, ideal patch, which is taken to stay as it is. A rate is that of the most reactive site that was found, however scarce, so a face with few such sites can seem as reactive as one with many. Steps, grain boundaries, dirt, later reactions, the precursor's decomposition in the gas and the growth of nuclei are left out, so a ratio of first steps' rates isn't a film's selectivity. This method's transition states missed our check against measurements: r²SCAN+rVV10 put 18 of 19, mostly of small molecules on silicon and metals, lower against the gas than experiments do, and was off by 0.38 eV on average (76% of their mean size, or 3.7 decades in a rate at 250 °C), and rev-vdW-DF2 by 0.30 eV (59%). A second check judged r²SCAN+rVV10's mean errors by pass marks that we fixed beforehand. Its measurements are mostly of small molecules, and its desorptions mostly of weakly bound ones, near 200 K. The 55 free-energy barriers to desorption from metals were 22% off, mostly too high, which passes, but is no better than guessing one value for all (rev-vdW-DF2 was 30% off, mostly too low, and misses). Without Au and Ag r²SCAN+rVV10's error is 32%, which would miss. The 31 on bare oxides and graphite were 18% off, which passes (rev-vdW-DF2 was 29% off, and misses). The 20 prefactors of desorption were 1.5 decades off, mostly too high, which only just passes, but is no better than guessing one value for all. The 16 free-energy barriers to a first reaction on metals were 26% off, mostly too low, which misses (rev-vdW-DF2 was 26% off, mostly too low, and misses). The 14 free-energy barriers to a layer's decomposition on metals were 51% off, mostly too high, which misses, and is no better than guessing one value for all (rev-vdW-DF2 was 50% off, and misses). The worst was four times too high, in a perfect layer that left its fragments no free site, and 3 more layers gave no value. The 10 chances that a precursor reacts at a collision were 4.2 decades off, too high in 8, which misses, and is no better than guessing one value for all (rev-vdW-DF2 was 4.0 decades off, too high in 8, and misses). About half of those references are our estimates from the dose that saturates a face, whereas the calculation is for its best site. The 12 chances that H₂ or CH₄ reacts at a collision with a metal were 1.6 decades off, too high in 12, which passes (rev-vdW-DF2 was 1.0 decades off, too high in 10, and passes). The 43 full layers' densities were 27% off, which misses. On metals the outcome was right for 42 of 43 molecules that react on heating, and 18 of 27 that leave whole, which misses. Another 5 of its slowest cases hadn't ended. No rate was checked for a precursor of Mo, Ru or Hf, on a native oxide, or for any precursor on a layer. The SiO₂ slab isn't in its lowest form. The values here count from the slab as it was prepared, unless they say otherwise.", "definitions": "Energies are electronic ones, in eV, with no zero-point term. A binding energy, a top and a reaction energy count from the surface and the molecule apart, and are negative where they lie lower. A reaction's top is its highest saddle, or what stands in for one, and its products may lie higher still. Its barrier is that top above the whole molecule's bound state, as it's given. No barrier was searched between that state and the gas or a path's start, so the desorption barrier is taken as the binding's size. A reaction's values are those of the site where its path was followed, and its product may lie lower at another. A table of the fastest reaction's rates takes each method's own fastest at each temperature. But on a layer each reaction's way in from the gas was followed too, and gives the top where it's the harder step. A layer's loss counts from the intact layer, with any co-reactant apart. It's that of one of the better-held molecules, so a weaker one may go sooner, and the last ones later. A method that has no value for it is given r²SCAN+rVV10's in the fates. Those and the uptakes are a freshly dosed layer's, before any co-reactant. A star marks what is bound to the surface, and ·H a molecule or ligand that has taken up a hydrogen.", "rates": {"about": "Rates are by transition-state theory, from each named method's energies on r²SCAN+rVV10's structures, with a value for each temperature. The spread is the range of the methods' logarithms. rev-vdW-DF2 and optB88-vdW are close kin, so their agreement shows little. Gases are ideal, with their translation, rigid rotation, symmetry number and spin. Calculated vibrations are r²SCAN+rVV10's harmonic ones, of the whole molecule and of the surface's light atoms that it engages. A small imaginary one counts as real, and any under 50 cm⁻¹ is raised to that. Vibrations from the clean face are r²SCAN+rVV10's harmonic ones for the same sort of state without the inhibitor, so they leave out any entropy that crowding takes. Estimated vibrations come from a rule of ours, which turns a gas's rigid motions into soft vibrations and is fitted to calculated ones, so their prefactors are only typical ones. On 919 calculated states, most of them outside that fit, it misses the free energy's thermal part by 12% on average (about 13-fold in a rate at 280 °C), and by far more with bulky ligands, so it's shifted to match a like calculated state where there is one. Every site is taken to cover 0.2 nm², to match the calculated one, to ignore its neighbours and to trap each molecule that strikes it while it's empty. Desorption follows from that by detailed balance. “At once” marks a constant over kT/h, about 10¹³ s⁻¹, where this theory fails and no spread is given. A reaction's rate is how fast an unreacted site is converted for good, if that were its only reaction. A product can fall back until its by-product leaves, or until a further step uses it up, which is assumed to take a second. Only the time that a site spends unreacted is counted, so a rate can exceed that step's. A layer's group that leaves as a molecule counts as lost only once it's in the gas. An H atom that splits off an arriving molecule on a metal is assumed not to return. The rate includes the wait for a molecule, so it can't exceed the collisions, and methods that all reach that limit may still differ on the barrier. Tunnelling, other conformers and a weakly bound molecule's free gliding are left out, so the spread isn't the whole error. These are single steps on an ideal face, and not rates of growth.", "celsius": [150, 250, 350], "pressures_Pa": {"precursor": 10, "inhibitor": 100, "co-reactant": 100}}, "surfaces": {"Cu(111)": {"is": "bare Cu(111)", "work_function_eV": {"r²SCAN+rVV10": 4.93}}, "SiO₂": {"is": "amorphous SiO₂ with 4.1 OH per nm²", "note": "This is one patch of 1.5 nm² of one glass, whose sites differ from each other and from other patches'. It has strained small rings, and hollows about 5 Å deep.", "slab's_band_edges_from_the_vacuum_eV": {"r²SCAN+rVV10": {"highest_filled": -8.15, "lowest_empty": -1.93}, "HSE06-D3(BJ)": {"highest_filled": -9.09, "lowest_empty": -1.75}}}}, "precursor_on_the_clean_surfaces": {"Cu(111)": {"cell": "0.88 nm², 64 atoms before the gas, 4×4 k-points and 510 eV", "whole_molecule": {"held_by": "4 bonds between its Hf and the face's Cu and 3 bonds between its Cl and the face's Cu", "shortest_distances_Å": {"its Hf to the face's Cu": 2.51, "its Cl to the face's Cu": 2.43}, "its_most_stretched_bond": "Hf–Cl, by 8%", "bader_charge_of_the_bound_molecule_e": -0.3, "binding_energy_eV": {"r²SCAN+rVV10": -1.24, "rev-vdW-DF2": -0.72, "optB88-vdW": -0.78, "spread": "0.52 eV (42%)"}, "vibrations": "calculated", "desorption": {"log10_prefactor_per_second_at_250_C": 16.5, "log10_rate_constant_per_second": {"r²SCAN+rVV10": [3.0, 5.6, 7.4], "rev-vdW-DF2": [9.2, 10.6, 11.6], "optB88-vdW": [8.5, 10.1, 11.1], "spread": [6.2, 5.0, 4.2]}}}, "fastest_reaction_by_r²SCAN+rVV10_at_250_C": {"equation": "HfCl₄ → HfCl₃* + Cl*", "doubts": ["Some of these results are doubtful; see the notes after them."], "sort": "scission of its Hf–Cl bond", "lengths_at_its_top_Å": {"Hf–Cl, parting": 2.95}, "bader_charge_of_the_gas's_atoms_at_its_end_e": -0.21, "reaction_energy_eV": {"r²SCAN+rVV10": -1.19, "rev-vdW-DF2": -0.71, "optB88-vdW": -0.77, "spread": "0.48 eV (40%)"}, "vibrations": "calculated", "log10_prefactor_per_second_at_250_C": 12.8, "notes_on_the_results": {"doubts": ["By r²SCAN+rVV10 at 250 °C its product mostly falls back, so its rate rests on the assumed further step, and would be higher if that is quicker, as when its parts move apart on the metal or one of them desorbs."]}}}, "SiO₂": {"cell": "1.45 nm², 101 atoms before the gas, 1×1 k-points and 540 eV", "whole_molecule": {"held_by": "2 bonds between its Hf and the face's O and 2 hydrogen bonds between its Cl and the face's H", "shortest_distances_Å": {"its Hf to the face's O": 2.32, "its Cl to the face's H": 2.36}, "its_most_stretched_bond": "Hf–Cl, by 6%", "bader_charge_of_the_bound_molecule_e": -0.04, "binding_energy_eV": {"r²SCAN+rVV10": -1.32, "rev-vdW-DF2": -1.03, "optB88-vdW": -1.28, "HSE06-D3(BJ)": -1.36, "ωB97M-V": -1.44, "spread": "0.41 eV (31%)"}, "vibrations": "calculated", "desorption": {"log10_prefactor_per_second_at_250_C": 17.4, "log10_rate_constant_per_second": {"r²SCAN+rVV10": [3.0, 5.7, 7.6], "rev-vdW-DF2": [6.4, 8.5, 9.9], "optB88-vdW": [3.5, 6.2, 8.0], "HSE06-D3(BJ)": [2.5, 5.4, 7.3], "ωB97M-V": [1.6, 4.6, 6.7], "spread": [4.8, 3.9, 3.2]}}}, "fastest_reaction_by_r²SCAN+rVV10_at_250_C": {"equation": "O–H* + HfCl₄ → O–HfCl₃* + HCl", "sort": "exchange of its Cl with the face's O–H", "lengths_at_its_top_Å": {"O–H, parting": 1.39, "H–Cl, forming": 1.43, "Hf–O, forming": 2.1}, "reaction_energy_with_the_by_product_in_the_gas_eV": {"r²SCAN+rVV10": -0.56, "rev-vdW-DF2": -0.43, "optB88-vdW": -0.59, "HSE06-D3(BJ)": -0.66, "ωB97M-V": -0.67, "spread": "0.24 eV (43%)"}, "desorption_barrier_of_the_by_product_eV": {"r²SCAN+rVV10": 0.5, "rev-vdW-DF2": 0.4, "optB88-vdW": 0.49, "HSE06-D3(BJ)": 0.43, "ωB97M-V": 0.49, "spread": "0.10 eV (20%)"}, "vibrations": "calculated", "log10_prefactor_per_second_at_250_C": 12.5}}}, "inhibitor_on_the_clean_surfaces": {"Cu(111)": {"cell": "0.88 nm², 64 atoms before the gas, 4×4 k-points and 540 eV", "doubts": ["Some of these results are doubtful; see the notes after them."], "whole_molecule": {"held_by": "1 bond between its O and the face's Cu", "shortest_distances_Å": {"its O to the face's Cu": 2.18}, "bader_charge_of_the_bound_molecule_e": -0.07, "binding_energy_eV": {"r²SCAN+rVV10": -1.12, "rev-vdW-DF2": -0.82, "optB88-vdW": -0.99, "spread": "0.30 eV (27%)"}, "vibrations": "calculated", "desorption": {"log10_prefactor_per_second_at_250_C": 18.1, "log10_rate_constant_per_second": {"r²SCAN+rVV10": [5.4, 7.9, 9.5], "rev-vdW-DF2": [9.0, 10.7, 11.9], "optB88-vdW": [6.9, 9.1, 10.5], "spread": [3.6, 2.8, 2.4]}}}, "fastest_reaction_by_r²SCAN+rVV10_at_250_C": {"equation": "Si(nBu)(OH)₃ → C₄H₁₁O₃Si* + H*, by O–H scission", "doubts": ["Some of these results are doubtful; see the notes after them."], "sort": "scission of its O–H bond", "lengths_at_its_top_Å": {"O–H, parting": 1.44}, "bader_charge_of_the_gas's_atoms_at_its_end_e": -0.98, "reaction_energy_eV": {"r²SCAN+rVV10": -1.49, "rev-vdW-DF2": -0.89, "optB88-vdW": -1.04, "spread": "0.60 eV (40%)"}, "vibrations": "calculated", "log10_prefactor_per_second_at_250_C": 12.4, "notes_on_the_results": {"doubts": ["By r²SCAN+rVV10 at 250 °C its H could return within a second, so its rate holds only if that H is carried off.", "On its path the molecule comes near its periodic image, so the values include that contact."]}}, "other_reactions": [{"equation": "Si(nBu)(OH)₃ → Si(nBu)(OH)₂* + OH*", "doubts": ["Some of these results are doubtful; see the notes after them."], "r²SCAN+rVV10": {"reaction_energy_eV": -0.32}, "notes_on_the_results": {"doubts": ["At 250 °C its product mostly falls back.", "Its reaction energy is that of a lower form of the product, to which no way was calculated."]}}, {"equation": "Si(nBu)(OH)₃ → C₄H₁₁O₃Si* + H*, by C–H scission", "doubts": ["Some of these results are doubtful; see the notes after them."], "r²SCAN+rVV10": {"reaction_energy_eV": -0.45}, "notes_on_the_results": {"doubts": ["On its path the molecule comes near its periodic image, so the values include that contact.", "Its reaction energy is that of a lower form of the product, to which no way was calculated."]}}], "notes_on_the_results": {"doubts": ["The bound molecule comes within 2.8 Å of its periodic image, so its energy includes that contact."]}}, "SiO₂": {"cell": "1.45 nm², 101 atoms before the gas, 1×1 k-points and 540 eV", "whole_molecule": {"held_by": "2 hydrogen bonds between its O and the face's H and 1 hydrogen bond between its H and the face's O", "shortest_distances_Å": {"its O to the face's H": 1.68, "its H to the face's O": 1.81}, "bader_charge_of_the_bound_molecule_e": 0.05, "binding_energy_eV": {"r²SCAN+rVV10": -1.39, "rev-vdW-DF2": -1.3, "optB88-vdW": -1.59, "HSE06-D3(BJ)": -1.47, "ωB97M-V": -1.37, "spread": "0.29 eV (21%)"}, "vibrations": "calculated", "desorption": {"log10_prefactor_per_second_at_250_C": 20.2, "log10_rate_constant_per_second": {"r²SCAN+rVV10": [4.9, 7.9, 9.8], "rev-vdW-DF2": [5.9, 8.6, 10.5], "optB88-vdW": [2.5, 5.9, 8.2], "HSE06-D3(BJ)": [3.9, 7.0, 9.1], "ωB97M-V": [5.1, 8.0, 10.0], "spread": [3.4, 2.7, 2.3]}}}, "fastest_reaction_by_r²SCAN+rVV10_at_250_C": {"equation": "Si(nBu)(OH)₃ → C₄H₁₁O₃Si* + H*, by O–H scission, opening one of the face's Si–O bonds", "doubts": ["Some of these results are doubtful; see the notes after them."], "sort": "scission of its O–H bond", "lengths_at_its_top_Å": {"O–H, parting": 1.17, "O–Si, parting": 1.9, "H–O, forming": 1.25, "O–Si, forming": 1.75}, "bader_charge_of_the_gas's_atoms_at_its_end_e": -0.15, "reaction_energy_eV": {"r²SCAN+rVV10": -1.78, "rev-vdW-DF2": -1.49, "optB88-vdW": -1.77, "HSE06-D3(BJ)": -1.81, "ωB97M-V": -1.77, "spread": "0.32 eV (18%)"}, "vibrations": "calculated", "log10_prefactor_per_second_at_250_C": 13.4, "notes_on_the_results": {"doubts": ["By r²SCAN+rVV10 at 250 °C its product mostly falls back, so its rate rests on the assumed further step, and would be higher if that is quicker.", "Its reaction energy is that of a lower form of the product, to which no way was calculated."]}}, "other_reactions": [{"equation": "O–H* + Si(nBu)(OH)₃ → O–Si(nBu)(OH)₂* + H₂O", "r²SCAN+rVV10": {"reaction_energy_with_the_by_product_in_the_gas_eV": -0.87, "the_same_with_the_product_settled_to_a_lower_form_which_the_rates_do_not_use_eV": -1.05}}, {"equation": "OH* + Si(nBu)(OH)₃ → C₄H₁₁O₃Si* + H₂O", "r²SCAN+rVV10": {"reaction_energy_with_the_by_product_in_the_gas_eV": -0.67}}]}}, "inhibitor_layers": {"Cu(111)": {"form": "a layer of SiC₄H₁₁O₃ from Si(nBu)(OH)₃, held by O–Cu bonds (Si(nBu)(OH)₃ → SiC₄H₁₁O₃* + ½ H₂)", "molecules_in_the_cell": 8, "molecules_per_nm2": 5.4, "height_Å": 8.9, "bonds_to_the_face": {"O–Cu": {"for_each_molecule": 2.4, "mean_Å": 2.07}}, "share_of_the_face_hidden_from_above": 1.0, "widest_opening_from_above_Å": 0.0, "widest_opening_with_one_missing_Å": 2.2, "energy_of_adding_the_first_eV": {"r²SCAN+rVV10": -1.2, "rev-vdW-DF2": -0.73, "optB88-vdW": -0.9, "spread": "0.47 eV (39%)"}, "loss_by_heat": {"doubts": ["Some of these results are doubtful; see the notes after them."], "vibrations": "calculated and estimated", "log10_rate_of_crossing_its_top_per_molecule_per_second": {"r²SCAN+rVV10": [-21.0, -14.4, -9.9], "rev-vdW-DF2": [-20.4, -13.9, -9.4], "optB88-vdW": [-20.7, -14.2, -9.7], "spread": [0.6, 0.5, 0.5]}, "notes_on_the_results": {"doubts": ["By r²SCAN+rVV10 at 250 °C its product mostly falls back, so its rate of crossing is an upper limit on its decomposing by this path.", "In C₄H₁₁O₃Si* → C₄H₉* + H₂O₃Si* nothing was followed to the gas. Its products lie where the path ended, which may be far above their lowest places. So the molecule may decompose nearly as fast as it crosses that top."]}}, "loss_by_H₂O": {"equation": "C₄H₁₁O₃Si* + H₂O → Si(nBu)(OH)₃ + OH*", "doubts": ["Some of these results are doubtful; see the notes after them."], "note": "In r²SCAN+rVV10 its top is crossed far faster than this, and the rate is set by the escape of what leaves.", "vibrations": "calculated", "notes_on_the_results": {"doubts": ["Another proposed path, which might be lower, came to nothing in DFT.", "This is of H₂O's binding. No bound state of the whole molecule was found."]}}}, "SiO₂": {"form": "a layer of SiC₄H₁₁O₂ from Si(nBu)(OH)₃, held by Si–O bonds, in place of some of the face's H (Si(nBu)(OH)₃ + H* → SiC₄H₁₁O₂* + H₂O)", "molecules_in_the_cell": 4, "molecules_per_nm2": 2.8, "height_Å": 4.8, "bonds_to_the_face": {"Si–O": {"for_each_molecule": 1.0, "mean_Å": 1.65}}, "hydrogen_bonds": {"its O–H to the face's O": {"for_each_molecule": 0.5, "mean_Å": 2.04}}, "share_of_the_face_hidden_from_above": 0.89, "widest_opening_from_above_Å": 2.5, "widest_opening_with_one_missing_Å": 3.5, "face's_protons_left_in_the_cell": {"O–H": 2}, "energy_of_adding_the_first_eV": {"r²SCAN+rVV10": -1.05, "rev-vdW-DF2": -0.99, "optB88-vdW": -1.16, "HSE06-D3(BJ)": -1.14, "ωB97M-V": -1.03, "spread": "0.17 eV (16%)"}, "loss_by_heat": {"equation": "C₄H₁₁O₃Si* + H* → Si(nBu)(OH)₃", "doubts": ["Some of these results are doubtful; see the notes after them."], "note": "In r²SCAN+rVV10 its top is crossed far faster than this, and the rate is set by the escape of what leaves.", "reaction_energy_with_the_by_product_adsorbed_eV": {"r²SCAN+rVV10": 1.65, "rev-vdW-DF2": 1.41, "optB88-vdW": 1.43, "HSE06-D3(BJ)": 1.68, "ωB97M-V": 1.61, "spread": "0.27 eV (16%)"}, "reaction_energy_with_the_by_product_in_the_gas_eV": {"r²SCAN+rVV10": 3.05, "rev-vdW-DF2": 2.75, "optB88-vdW": 3.1, "HSE06-D3(BJ)": 3.12, "ωB97M-V": 3.02, "spread": "0.37 eV (12%)"}, "vibrations": "calculated", "log10_rate_per_molecule_per_second": {"r²SCAN+rVV10": [-14.2, -7.5, -3.0], "rev-vdW-DF2": [-10.7, -4.7, -0.6], "optB88-vdW": [-14.8, -8.0, -3.4], "HSE06-D3(BJ)": [-15.1, -8.2, -3.6], "ωB97M-V": [-13.8, -7.2, -2.7], "spread": [4.4, 3.5, 3.0]}, "notes_on_the_results": {"doubts": ["A stretch of its way has no located saddle, and a higher one may lie there.", "One of its bonds parts where no saddle was located, so its saddle is that of another stage."]}}, "loss_by_H₂O": {"equation": "C₄H₁₁O₂Si* + H₂O → C₄H₁₂O₃Si + H*", "vibrations": "calculated"}}}, "precursor_on_a_full_layer": {"Cu(111)": {"cell": "1.48 nm², with 260 atoms in the slab and its layer, 2×2 k-points and a cutoff of 540 eV", "not_searched": ["The products of an attack at the O that anchors the inhibitor, with a ligand going to the face's Cu didn't keep their bonds as DFT relaxed them."], "whole_molecule": {"held_by": "no bond or hydrogen bond, going by distances", "shortest_distances_Å": {"its Hf to an inhibitor's H": 3.16}, "height_of_its_Hf_above_the_undisturbed_layer's_highest_heavy_atom_Å": 3.1, "bader_charge_of_the_bound_molecule_e": 0.01, "binding_energy_eV": {"r²SCAN+rVV10": -0.32, "rev-vdW-DF2": -0.22, "optB88-vdW": -0.37, "spread": "0.15 eV (47%)"}, "vibrations": "estimated", "desorption": {"log10_rate_constant_per_second": {"r²SCAN+rVV10": ["at once", "at once", "at once"], "rev-vdW-DF2": ["at once", "at once", "at once"], "optB88-vdW": ["at once", "at once", "at once"]}}}, "fastest_reaction_by_r²SCAN+rVV10_at_250_C": {"doubts": ["Some of these results are doubtful; see the notes after them."], "sort": "scission of its Hf–Cl bond", "vibrations": "from the clean face and estimated", "log10_prefactor_per_second_at_250_C": 13.1, "notes_on_the_results": {"doubts": ["A constrained structure stands in for its transition state, so its rate is rough. By r²SCAN+rVV10 at 250 °C its product mostly falls back, so its rate rests on the assumed further step, and would be higher if that is quicker.", "Its top is a structure with the whole precursor held where its way in between the inhibitors was hardest in the learned potential. That top, and so the barrier, are those of getting in between the inhibitors, and not of the change in bonds.", "The search met a form of the layer that lies 0.34 eV below the one that it was given, and its energies count from that.", "Other bonds changed too, or an inhibitor was pushed up, and the energies include that."]}}, "notes_on_the_results": {"doubts": ["The search met a form of the layer that lies 0.34 eV below the one that it was given, and its energies count from that."]}}, "SiO₂": {"cell": "1.45 nm², with 169 atoms in the slab and its layer, 1×1 k-points and a cutoff of 540 eV", "whole_molecule": {"held_by": "bonding of its Hf to an inhibitor's O", "shortest_distances_Å": {"its Hf to an inhibitor's O": 2.27}, "height_of_its_Hf_above_the_undisturbed_layer's_highest_heavy_atom_Å": -0.8, "bader_charge_of_the_bound_molecule_e": -0.09, "binding_energy_eV": {"r²SCAN+rVV10": -1.63, "rev-vdW-DF2": -1.34, "optB88-vdW": -1.62, "HSE06-D3(BJ)": -1.61, "ωB97M-V": -1.83, "spread": "0.49 eV (30%)"}, "vibrations": "estimated", "desorption": {"log10_prefactor_per_second_at_250_C": 17.4, "log10_rate_constant_per_second": {"r²SCAN+rVV10": [-2.1, 1.6, 4.2], "rev-vdW-DF2": [1.3, 4.4, 6.5], "optB88-vdW": [-1.9, 1.8, 4.3], "HSE06-D3(BJ)": [-1.8, 1.9, 4.4], "ωB97M-V": [-4.5, -0.3, 2.5], "spread": [5.8, 4.7, 4.0]}}}, "fastest_reaction_by_r²SCAN+rVV10_at_250_C": {"equation": "[C₄H₁₀O₂Si]H* + HfCl₄ → [C₄H₁₀O₂Si]HfCl₃* + HCl, where the inhibitor's group is in square brackets", "sort": "an attack at the inhibitor's own O–H", "lengths_at_its_top_Å": {"O–H, parting": 1.42, "H–Cl, forming": 1.4, "Hf–O, forming": 2.04}, "reaction_energy_with_the_by_product_in_the_gas_eV": {"r²SCAN+rVV10": -0.58, "rev-vdW-DF2": -0.44, "optB88-vdW": -0.68, "HSE06-D3(BJ)": -0.65, "ωB97M-V": -0.75, "spread": "0.31 eV (53%)"}, "desorption_barrier_of_the_by_product_eV": {"r²SCAN+rVV10": 0.38, "rev-vdW-DF2": 0.35, "optB88-vdW": 0.44, "HSE06-D3(BJ)": 0.37, "ωB97M-V": 0.36, "spread": "0.09 eV (24%)"}, "vibrations": "calculated and estimated", "log10_prefactor_per_second_at_250_C": 13.1}, "other_reactions": [{"equation": "O–H* + HfCl₄ → O–HfCl₃* + HCl", "r²SCAN+rVV10": {"reaction_energy_with_the_by_product_in_the_gas_eV": -0.24}}]}}, "precursor_on_a_layer_with_one_molecule_missing": {"SiO₂": {"cell": "1.45 nm², with 152 atoms in the slab and its layer, 1×1 k-points and a cutoff of 540 eV", "whole_molecule": {"held_by": "bonding of its Hf to an inhibitor's O, bonding of its Hf to the face's O and hydrogen bonding of its Cl to an inhibitor's H", "shortest_distances_Å": {"its Cl to an inhibitor's H": 2.14, "its Hf to the face's O": 2.3, "its Hf to an inhibitor's O": 2.27}, "height_of_its_Hf_above_the_undisturbed_layer's_highest_heavy_atom_Å": -2.4, "bader_charge_of_the_bound_molecule_e": -0.05, "binding_energy_eV": {"r²SCAN+rVV10": -1.66, "rev-vdW-DF2": -1.39, "optB88-vdW": -1.7, "HSE06-D3(BJ)": -1.75, "ωB97M-V": -1.77, "spread": "0.38 eV (23%)"}, "vibrations": "estimated", "desorption": {"log10_prefactor_per_second_at_250_C": 18.4, "log10_rate_constant_per_second": {"r²SCAN+rVV10": [-1.9, 2.0, 4.7], "rev-vdW-DF2": [1.4, 4.6, 6.8], "optB88-vdW": [-2.3, 1.7, 4.4], "HSE06-D3(BJ)": [-2.8, 1.2, 4.0], "ωB97M-V": [-3.1, 1.1, 3.8], "spread": [4.5, 3.5, 3.0]}}}, "fastest_reaction_by_r²SCAN+rVV10_at_250_C": {"equation": "O–H* + HfCl₄ → O–HfCl₃* + HCl", "sort": "exchange of its Cl with the face's O–H", "lengths_at_its_top_Å": {"O–H, parting": 1.47, "H–Cl, forming": 1.41, "Hf–O, forming": 2.11}, "reaction_energy_with_the_by_product_in_the_gas_eV": {"r²SCAN+rVV10": -1.08, "rev-vdW-DF2": -0.89, "optB88-vdW": -1.12, "HSE06-D3(BJ)": -1.18, "ωB97M-V": -1.19, "spread": "0.30 eV (28%)"}, "desorption_barrier_of_the_by_product_eV": {"r²SCAN+rVV10": 0.39, "rev-vdW-DF2": 0.38, "optB88-vdW": 0.42, "HSE06-D3(BJ)": 0.42, "ωB97M-V": 0.34, "spread": "0.08 eV (21%)"}, "vibrations": "calculated and from the clean face and estimated", "log10_prefactor_per_second_at_250_C": 13.1}, "other_reactions": [{"equation": "[C₄H₁₀O₂Si]H* + HfCl₄ → [C₄H₁₀O₂Si]HfCl₃* + HCl, where the inhibitor's group is in square brackets", "r²SCAN+rVV10": {"reaction_energy_with_the_by_product_in_the_gas_eV": -0.66}}]}}, "run_times": {"about": "Measured hours of all the calculations that this pair draws on, most of which other records share. A card is a GPU.", "programs": ["dft", "dft", "PET-MAD-S 1.6.0", "dft-python", "simple-dftd3 1.7"], "r²SCAN+rVV10": {"core_hours": 2497.71}, "rev-vdW-DF2": {"core_hours": 283.68}, "optB88-vdW": {"core_hours": 360.41}, "HSE06-D3(BJ)": {"core_hours": 71.68, "card_hours": 0.03}, "ωB97M-V": {"core_hours": 283.17, "card_hours": 0.07}, "searches, and other runs": {"core_hours": 1349.0, "card_hours": 0.33}}}